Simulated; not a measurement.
{"formula": "HfTi2N3", "space_group": "Immm", "property": "Bader charges", "method": {"name": "r²SCAN, with Bader's analysis of the density", "program": "our DFT code", "known_error": "In our tests on over 100 crystals, our DFT code's and VASP's mean charges of an element differed by 0.01 e in the median, and by about 0.3 e at most, in perchlorates, where our DFT code's match a calculation with all the electrons."}, "notes": ["A Bader charge is not an oxidation state: in a salt it's usually smaller, and in an alloy it also counts how the atoms share the space.", "Our own script averages the atoms' charges, and gives any maximum of the density on a bond between two like atoms of a non-metal or metalloid to those atoms.", "Electrons between the atoms, as in an electride, count as an atom's unless the density has a maximum there.", "The values leave out spin–orbit coupling."], "structure": {"cell": {"a": 3.077, "b": 4.347, "c": 9.227}, "sites": [["Hf", "2a", 0, 0, 0], ["Ti", "4i", 0, 0, 0.3289], ["N", "2d", 0.5, 0, 0.5], ["N", "4j", 0.5, 0, 0.1704]], "relaxed_in": "r²SCAN", "starting_structure": "a calculated one from the Alexandria database"}, "values": {"mean_charges_e": {"Hf": 2.16, "Ti": 1.78, "N": -1.91}, "mean_basin_volumes_Å3": {"Hf": 10.3, "Ti": 8.1, "N": 11.7}}, "ground_state": {"method": "r²SCAN", "program": "our DFT code", "energy_above_hull_meV_per_atom": 32, "magnetic_order": "none"}, "run_times": {"this_property": ["Our DFT code, r²SCAN single point with Bader charges (6 atoms, 1,536 k-points): 18 s on 4 vCPUs (AMD EPYC)."]}}